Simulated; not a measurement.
{"formula": "ZrSiO4", "space_group": "I4_1/amd", "property": "a dopant's or impurity's charge states, levels and formation energy", "of": {"defect": "Ag on Zr's site"}, "series": ["Guests on Zr's site in ZrSiO4 (I4_1/amd)", "Ag on Zr's site in different crystals"], "results": {"r²SCAN": {"method": {"name": "r²SCAN supercell at one k-point, searched from several starting structures in PBEsol, corrected for its size, and set against HSE06's band edges", "program": "VASP 6.6.1 for the supercells and the alignment of the band edges, and our DFT code for the host's permittivities, gap in HSE06 and competing phases, with our own scripts for the search, the relaxations and the size correction", "known_error": "As it's run here, against 33 measured levels of 4d and 5d metals on a site (21 in Si or Ge), this method was 0.18 eV off on average, or 14% of the gap (35% at worst), and mostly too high, where guessing mid-gap is 26% off. Any that it didn't find in the gap (5) count as at its edge. That passed our mark. The tests of the method as it's run here weren't blind: the calculation, and our rules for which values count, were refined after results on those cases had been seen, though nothing was fitted to them. Formation energies were checked only for 8 interstitial 3d metals in Si, and were 0.43 eV (16%) from measured ones on average, and mostly too low.", "formation_energies": "They are VASP's, and aren't shifted to our DFT code's, since no repeat in that code gave one. Only one of the host's elements is set by our DFT code's formation energy of the host. VASP's PAW files here are lighter, and on 247 binary compounds such files' formation energies differed from our DFT code's by 2% on average, but by up to 0.6 eV an ion in oxides."}, "values": {"stable_charges": null, "transition_levels": null, "formation_energy_with_fermi_level_at_valence_band_top_eV": null, "formation_energy_with_fermi_level_in_mid_gap_eV": null}}, "HSE06": {"method": {"name": "HSE06 supercell at one k-point, with the atoms relaxed from where r²SCAN left them after a search in PBEsol, and also from where the other hybrid did, and corrected for its size", "program": "Our DFT code, after the semilocal runs in VASP 6.6.1, with our own scripts for the search, the relaxations and the size correction", "known_error": "As it's run here, against 33 measured levels of 4d and 5d metals on a site (21 in Si or Ge), this method was 0.12 eV off on average, or 10% of the gap (32% at worst), and mostly too high, where guessing mid-gap is 26% off. Any that it didn't find in the gap (6) count as at its edge. That passed our mark. The tests of the method as it's run here weren't blind: the calculation, and our rules for which values count, were refined after results on those cases had been seen, though nothing was fitted to them."}, "values": {"stable_charges": null, "transition_levels": null}}, "DD-RSH-CAM": {"method": {"name": "DD-RSH-CAM supercell at one k-point, with the atoms relaxed from where r²SCAN left them after a search in PBEsol, and also from where the other hybrid did, and corrected for its size", "program": "Our DFT code, after the semilocal runs in VASP 6.6.1, with our own scripts for the search, the relaxations and the size correction", "known_error": "As it's run here, against 31 measured levels of 4d and 5d metals on a site (21 in Si or Ge), this method was 0.17 eV off on average, or 13% of the gap (32% at worst), and mostly too high, where guessing mid-gap is 25% off. Any that it didn't find in the gap (6) count as at its edge. That passed our mark. It gave no value for 2 more. The tests of the method as it's run here weren't blind: the calculation, and our rules for which values count, were refined after results on those cases had been seen, though nothing was fitted to them."}, "values": {"stable_charges": null, "transition_levels": null}}}, "explaining_quantities": {"about": "These are for the first supercell, and the charges that came out stable, except those whose energy is only an estimate. Each functional relaxes from the last one's structure, and stops once it's predicted to gain under 8 meV more (16 in r²SCAN, after its first step), so distances may be a few hundredths of an Å off its own minimum, or still the last one's. One k-point can split bonds that should be equal, by as much as 6% for a soft centre in a narrow gap, and so a splitting of that size doesn't show a real distortion. A guest's move off its site may be false too. Orbitals are Kohn–Sham ones at the supercell's one k-point, which misses the band edges, and count from that functional's own valence-band top with no correction for the cell's charge, so they aren't transition levels. The nearest atoms needn't all be bonded.", "host_band_edges_on_r²SCAN's_structure_with_the_mean_potentials_aligned": {"r²SCAN": {"valence_band_top_eV": 0.0, "conduction_band_bottom_eV": 5.23}, "HSE06": {"valence_band_top_eV": -0.82, "conduction_band_bottom_eV": 5.63}}, "r²SCAN": {"moments_and_shares": "within VASP's atomic spheres", "nearest_atoms_of_the_replaced_atom_Å": {"O": [2.13, 2.13, 2.13, 2.13, 2.28, 2.28, 2.28, 2.28]}, "by_charge": {"+1": {"is_settled": false, "nearest_atoms_Å": {"O": [2.03, 2.03, 2.19, 2.2, 2.21, 2.22, 2.73, 2.73]}, "guest_off_its_site_Å": 0.3, "largest_move_of_a_host_atom_Å": 0.2, "the_cell's_moment_μB": 0, "highest_filled_orbital": {"eV": 0.03, "percent_on_the_guest": 3}, "lowest_empty_orbital": {"eV": 0.03, "percent_on_the_guest": 23}}, "0": {"is_settled": false, "nearest_atoms_Å": {"O": [2.03, 2.03, 2.18, 2.18, 2.21, 2.21, 2.73, 2.73]}, "guest_off_its_site_Å": 0.31, "largest_move_of_a_host_atom_Å": 0.19, "the_cell's_moment_μB": 1, "moment_on_the_guest_μB": 0.25, "highest_filled_orbital": {"eV": 0.12, "percent_on_the_guest": 1}, "lowest_empty_orbital": {"eV": 0.32, "percent_on_the_guest": 41}}, "-1": {"is_settled": false, "nearest_atoms_Å": {"O": [2.13, 2.13, 2.19, 2.19, 2.24, 2.24, 2.71, 2.71]}, "guest_off_its_site_Å": 0.28, "largest_move_of_a_host_atom_Å": 0.19, "the_cell's_moment_μB": 2, "moment_on_the_guest_μB": 0.81, "highest_filled_orbital": {"eV": 0.22, "percent_on_the_guest": 38}, "lowest_empty_orbital": {"eV": 0.95, "percent_on_the_guest": 42}}, "-2": {"is_settled": false, "nearest_atoms_Å": {"O": [2.18, 2.18, 2.18, 2.18, 2.52, 2.52, 2.52, 2.52]}, "guest_off_its_site_Å": 0.0, "largest_move_of_a_host_atom_Å": 0.25, "the_cell's_moment_μB": 1, "moment_on_the_guest_μB": 0.59, "highest_filled_orbital": {"eV": 0.82, "percent_on_the_guest": 57}, "lowest_empty_orbital": {"eV": 1.93, "percent_on_the_guest": 64}}, "-3": {"is_settled": false, "nearest_atoms_Å": {"O": [2.27, 2.27, 2.27, 2.27, 2.56, 2.56, 2.56, 2.56]}, "guest_off_its_site_Å": 0.0, "largest_move_of_a_host_atom_Å": 0.28, "the_cell's_moment_μB": 0, "highest_filled_orbital": {"eV": 3.17, "percent_on_the_guest": 80}, "lowest_empty_orbital": {"eV": 5.23, "percent_on_the_guest": 0}}}}, "HSE06": {"moments_and_shares": "Hirshfeld's and Voronoi's, in our DFT code", "nearest_atoms_of_the_replaced_atom_Å": {"O": [2.14, 2.14, 2.14, 2.14, 2.27, 2.27, 2.27, 2.27]}, "by_charge": {"+1": {"is_settled": false, "nearest_atoms_Å": {"O": [2.02, 2.02, 2.04, 2.05, 2.15, 2.49, 2.76], "Si": [2.76]}, "guest_off_its_site_Å": 0.42, "largest_move_of_a_host_atom_Å": 0.3, "the_cell's_moment_μB": 0, "moment_on_the_guest_μB": -0.25, "highest_filled_orbital": {"eV": 0.13, "percent_on_the_guest": 0}, "lowest_empty_orbital": {"eV": 1.51, "percent_on_the_guest": 25}}, "0": {"is_settled": false, "nearest_atoms_Å": {"O": [2.0, 2.0, 2.13, 2.13, 2.23, 2.23, 2.76, 2.76]}, "guest_off_its_site_Å": 0.34, "largest_move_of_a_host_atom_Å": 0.19, "the_cell's_moment_μB": 1, "moment_on_the_guest_μB": 0.23, "highest_filled_orbital": {"eV": 0.11, "percent_on_the_guest": 0}, "lowest_empty_orbital": {"eV": 1.45, "percent_on_the_guest": 40}}, "-1": {"is_settled": false, "nearest_atoms_Å": {"O": [2.12, 2.13, 2.14, 2.14, 2.26, 2.26, 2.74, 2.74]}, "guest_off_its_site_Å": 0.33, "largest_move_of_a_host_atom_Å": 0.19, "the_cell's_moment_μB": 2, "moment_on_the_guest_μB": 0.88, "highest_filled_orbital": {"eV": 0.16, "percent_on_the_guest": 1}, "lowest_empty_orbital": {"eV": 2.15, "percent_on_the_guest": 38}}, "-2": {"is_settled": false, "nearest_atoms_Å": {"O": [2.19, 2.19, 2.19, 2.19, 2.52, 2.52, 2.52, 2.52]}, "guest_off_its_site_Å": 0.0, "largest_move_of_a_host_atom_Å": 0.25, "the_cell's_moment_μB": 1, "moment_on_the_guest_μB": 0.64, "highest_filled_orbital": {"eV": 0.52, "percent_on_the_guest": 38}, "lowest_empty_orbital": {"eV": 3.27, "percent_on_the_guest": 63}}, "-3": {"is_settled": false, "nearest_atoms_Å": {"O": [2.29, 2.29, 2.29, 2.29, 2.56, 2.56, 2.56, 2.56]}, "guest_off_its_site_Å": 0.0, "largest_move_of_a_host_atom_Å": 0.29, "the_cell's_moment_μB": 0, "highest_filled_orbital": {"eV": 2.78, "percent_on_the_guest": 71}, "lowest_empty_orbital": {"eV": 6.43, "percent_on_the_guest": 0}}}}, "DD-RSH-CAM": {"moments_and_shares": "Hirshfeld's and Voronoi's, in our DFT code", "nearest_atoms_of_the_replaced_atom_Å": {"O": [2.14, 2.14, 2.14, 2.14, 2.27, 2.27, 2.27, 2.27]}, "by_charge": {"+1": {"is_settled": false, "nearest_atoms_Å": {"O": [2.0, 2.0, 2.04, 2.05, 2.22, 2.51, 2.78, 2.78]}, "guest_off_its_site_Å": 0.41, "largest_move_of_a_host_atom_Å": 0.38, "the_cell's_moment_μB": 2, "moment_on_the_guest_μB": 0.12, "highest_filled_orbital": {"eV": 0.18, "percent_on_the_guest": 0}, "lowest_empty_orbital": {"eV": 3.19, "percent_on_the_guest": 44}}, "-1": {"is_settled": false, "nearest_atoms_Å": {"O": [2.13, 2.13, 2.14, 2.14, 2.3, 2.3, 2.74, 2.74]}, "guest_off_its_site_Å": 0.33, "largest_move_of_a_host_atom_Å": 0.19, "the_cell's_moment_μB": 2, "moment_on_the_guest_μB": 0.89, "highest_filled_orbital": {"eV": 0.18, "percent_on_the_guest": 1}, "lowest_empty_orbital": {"eV": 3.68, "percent_on_the_guest": 35}}, "-2": {"is_settled": false, "nearest_atoms_Å": {"O": [2.2, 2.2, 2.2, 2.2, 2.51, 2.51, 2.51, 2.51]}, "guest_off_its_site_Å": 0.0, "largest_move_of_a_host_atom_Å": 0.25, "the_cell's_moment_μB": 1, "moment_on_the_guest_μB": 0.72, "highest_filled_orbital": {"eV": 0.3}, "lowest_empty_orbital": {"eV": 5.13, "percent_on_the_guest": 70}}, "-3": {"is_settled": false, "nearest_atoms_Å": {"O": [2.31, 2.31, 2.31, 2.31, 2.55, 2.55, 2.55, 2.55]}, "guest_off_its_site_Å": 0.0, "largest_move_of_a_host_atom_Å": 0.28, "the_cell's_moment_μB": 0, "highest_filled_orbital": {"eV": 2.43, "percent_on_the_guest": 68}, "lowest_empty_orbital": {"eV": 7.95, "percent_on_the_guest": 0}}}}}, "structure": {"host": {"relaxed_in": "r²SCAN", "relaxed_by": "our DFT code", "origin_choice": 2, "cell": {"a": 6.623, "c": 5.988}, "sites": [["Zr", "4a", 0, 0.75, 0.125], ["Si", "4b", 0, 0.25, 0.375], ["O", "16h", 0, 0.066, 0.1958]], "starting_structure": "a measured one from the Crystallography Open Database"}, "defect_in_r²SCAN": {"supercell_vectors_Å": [[6.623, -6.623, 5.988], [6.623, 6.623, 5.988], [-6.623, -6.623, 5.988]], "the_16_nearest_atoms_from_the_guest_by_charge_Å": {"+1, not settled": [["O", 2.03, 0.0, -0.09], ["O", -2.03, 0.0, -0.09], ["O", 0.0, 1.27, -1.78], ["O", 0.0, -1.27, -1.79], ["O", 0.0, -2.11, 0.66], ["O", 0.0, 2.12, 0.66], ["O", -1.31, 0.0, 2.39], ["O", 1.31, 0.0, 2.4], ["Si", 0.0, 0.0, -2.8], ["Si", 0.0, 0.01, 3.3], ["Si", 3.25, 0.0, -1.21], ["Si", -3.25, 0.0, -1.21], ["Zr", 0.0, -3.35, -1.2], ["Zr", 0.0, 3.35, -1.2], ["Si", 0.0, -3.27, 1.8], ["Si", 0.0, 3.28, 1.8]], "0, not settled": [["O", 0.0, -2.03, 0.09], ["O", 0.0, 2.03, 0.09], ["O", -1.26, 0.0, 1.77], ["O", 1.26, 0.0, 1.77], ["O", 2.11, 0.0, -0.66], ["O", -2.11, 0.0, -0.66], ["O", 0.0, -1.31, -2.39], ["O", 0.0, 1.31, -2.39], ["Si", 0.0, 0.0, 2.8], ["Si", 0.0, 0.0, -3.3], ["Si", 0.0, -3.25, 1.21], ["Si", 0.0, 3.25, 1.21], ["Zr", 3.36, 0.0, 1.18], ["Zr", -3.36, 0.0, 1.18], ["Si", 3.27, 0.0, -1.8], ["Si", -3.27, 0.0, -1.8]], "-1, not settled": [["O", 0.0, -2.13, 0.11], ["O", 0.0, 2.13, 0.11], ["O", -1.27, 0.0, 1.79], ["O", 1.27, 0.0, 1.79], ["O", -2.14, 0.0, -0.65], ["O", 2.14, 0.0, -0.65], ["O", 0.0, 1.31, -2.37], ["O", 0.0, -1.31, -2.37], ["Si", 0.0, 0.0, 2.8], ["Si", 0.0, 0.0, -3.27], ["Si", 0.0, -3.31, 1.22], ["Si", 0.0, 3.31, 1.22], ["Zr", 3.33, 0.0, 1.19], ["Zr", -3.33, 0.0, 1.19], ["Zr", 0.0, -3.25, -1.79], ["Zr", 0.0, 3.26, -1.79]], "-2, not settled": [["O", 2.15, 0.0, -0.36], ["O", 0.0, -2.15, 0.36], ["O", -2.15, 0.0, -0.36], ["O", 0.0, 2.15, 0.36], ["O", 0.0, -1.32, -2.14], ["O", -1.33, 0.0, 2.14], ["O", 0.0, 1.33, -2.15], ["O", 1.32, 0.0, 2.15], ["Si", 0.0, 0.0, 3.03], ["Si", 0.0, 0.0, -3.03], ["Zr", 3.27, 0.0, 1.5], ["Zr", 0.0, -3.27, -1.5], ["Zr", -3.27, 0.0, 1.5], ["Zr", 0.0, 3.27, -1.5], ["Si", 0.0, -3.3, 1.49], ["Si", 3.3, 0.0, -1.49]], "-3, not settled": [["O", -2.24, 0.0, -0.37], ["O", 2.24, 0.0, -0.37], ["O", 0.0, 2.24, 0.37], ["O", 0.0, -2.24, 0.37], ["O", -1.35, 0.0, 2.17], ["O", 0.0, -1.35, -2.17], ["O", 0.0, 1.35, -2.18], ["O", 1.35, 0.0, 2.18], ["Si", 0.0, 0.0, 3.02], ["Si", 0.0, 0.0, -3.02], ["Zr", 3.25, 0.0, 1.47], ["Zr", -3.25, 0.0, 1.47], ["Zr", 0.0, -3.25, -1.47], ["Zr", 0.0, 3.25, -1.47], ["Si", 3.36, 0.0, -1.5], ["Si", -3.36, 0.0, -1.5]]}}}, "notes": {"on all the methods": ["Charges from +1 to −3 were calculated, in a supercell of 96 atoms whose images lie 11.1 Å apart. There, at one mean-value k-point, away from Γ, VASP relaxed 26 defect structures with PBEsol, and then, with r²SCAN, the best at each charge that the defect held. A relaxation stops, often at its first step in the second functional, once it is predicted to gain under 4 meV more in the first or 8 meV in the second (16 after its first step), and that gain is counted. One that runs out of steps may have up to 50 meV left. The size correction (after Kumagai and Oba) uses a static permittivity of 11.9 to 12.6 by axis.", "Only the nearest neighbours are listed, so longer bonds may be left out.", "Every value leaves out spin–orbit coupling, which in r²SCAN hardly changes the host's gap.", "The host was relaxed with its symmetry kept. On a coarser k-mesh that both codes took, VASP's gap with the supercell's PAW files differs from our DFT code's in HSE06 by +0.007 eV (+0.1%), and in DD-RSH-CAM by +0.024 eV (+0.3%).", "DD-RSH-CAM's share of exact exchange comes from the electronic permittivity in r²SCAN, and wasn't made self-consistent. Fitted to the screening in the random-phase approximation on r²SCAN's bands, its inverse range is 1.47 Å⁻¹.", "The search can miss a lower structure. In the quickest 59 settled defects of a random sample, twelve further random starting structures at each charge that they held lowered the least energy at some Fermi level by over 0.1 eV in 8, in r²SCAN's first supercell, and by up to 1.3 eV (26% of that gap). This record's search had no such random structures.", "To scale any error here, 0.1 eV is 1.6% of this crystal's gap in HSE06. The tests and other runs of ours that the methods' notes cite mostly used earlier builds of the programs."], "on r²SCAN": ["The band edges are HSE06's, by our DFT code, 6.4 eV apart, with the top placed by VASP. Aligned by the mean electrostatic potential, HSE06's valence-band top lies 0.82 eV below r²SCAN's, and its conduction-band bottom 0.40 eV above r²SCAN's, whose gap is 5.23 eV with the supercell's settings. Unless it is said below, a deep level stays put while those edges move, so its depth changes by that edge's shift.", "The defect's levels aren't settled, since at a charge of −1 a run didn't finish or didn't settle.", "The study goes on without counting those runs of the defect, so none of the numbers below is settled. As the Fermi level rises through the gap, the defect's charge goes from +1 to 0, then −1, then −2, then −3. (+1/0) lies 0.58 eV above the valence-band top and 5.87 eV below the conduction-band bottom. (0/−1) lies 1.18 eV above the valence-band top and 5.26 eV below the conduction-band bottom. (−1/−2) lies 2.05 eV above the valence-band top and 4.40 eV below the conduction-band bottom. (−2/−3) lies 3.91 eV above the valence-band top and 2.54 eV below the conduction-band bottom.", "At a charge of −3, it has 8 O at 2.27 to 2.56 Å, where Zr had 8 O at 2.14 to 2.27 Å. At a charge of −2, with one unpaired electron and 60% of the atoms' spin on one Ag, it has 8 O at 2.18 to 2.52 Å, where Zr had 8 O at 2.14 to 2.27 Å. At a charge of −1, with two unpaired electrons and 43% of the atoms' spin on one Ag, it has 6 O at 2.13 to 2.24 Å, where Zr had 8 O at 2.14 to 2.27 Å (of which 2 O are now 2.71 Å away), and lies 0.3 Å off the site. At a charge of 0, with one unpaired electron and 74% of the atoms' spin on one Ag and two O, it has 6 O at 2.03 to 2.21 Å, where Zr had 8 O at 2.14 to 2.27 Å (of which 2 O are now 2.73 Å away), and lies 0.3 Å off the site. At a charge of +1, it has 6 O at 2.03 to 2.22 Å, where Zr had 8 O at 2.14 to 2.27 Å (of which 2 O are now 2.73 Å away), and lies 0.3 Å off the site.", "Formation energy, not settled: 2.67 eV with the Fermi level in mid-gap (5.30 eV at the valence-band top and −6.32 eV at the conduction-band bottom), under the conditions of growth that favour the defect most, with chemical potentials, counted from the elements at 0 K, of 0.00 eV for Ag and −9.29 eV for Zr, in equilibrium with elemental Ag, O₂ gas at 1000 K and 1 bar and solid SiO₂ from the Materials Project. Where the energy is below zero, the defect would form until it had moved the Fermi level.", "At a charge of −3 the defect can capture a hole from the valence-band top, which frees 3.91 eV. Its luminescence isn't settled, since its levels aren't, so these numbers are only for information. The atoms then move, by 1.4 amu^½ Å in mass-weighted distance, and give 0.85 eV to phonons, so the emission peaks at 3.05 eV. Of that relaxation, 0.32 eV is the correction for the cell's size, mostly for the ions' polarisation beyond it. The motion and its forces are only those within the cell. By the forces that set off that motion, the phonons' mean energy is 81 meV, and so the Huang–Rhys factor is 11. That makes the band 0.62 eV wide at half its height in the cold, and 0.65 eV at 300 K. The two states' parabolas cross 2.7 eV up, which is the classical barrier to capture without light. Any error in HSE06's gap passes into these energies.", "At a charge of −1 at least one starting structure didn't settle, or moved atoms too far out for this cell, and is left out. Where Ag has a partly filled d or f shell, its levels are less sure, since r²SCAN misplaces such a shell. The spin isn't settled, since with no unpaired electrons the charge of −1 lies only about 0.14 eV higher than with two. (+1/0) lies inside r²SCAN's own valence band, and is in the gap only if it really stays put while that edge moves to HSE06's.", "The chemical potentials rest on energies at 0 K in r²SCAN, by our DFT code, of the elements, the host and any competing phases, each relaxed within its symmetry and searched for lower magnetic states in small cells. Those phases were picked from lists of known and predicted crystals by earlier calculations and learned potentials' estimates, so one may have been missed. Unmeasured cells that seem to be only the host with a little of the guest weren't counted."], "on HSE06": ["The defect's levels aren't settled, since at a charge of −1 a run didn't finish or didn't settle. The study goes on without counting those runs of the defect, so none of the numbers below is settled.", "Our DFT code then relaxed the perfect cell and seven of the defect's structures in HSE06, on the same lattice. The perfect cell's atoms moved by up to 0.01 Å, which gained 0.01 eV, and the defect's structures were given the same moves beforehand. The valence-band top and the gap of 6.46 eV are HSE06's by our DFT code for the crystal's own cell, whose atoms were relaxed likewise, but on a k-mesh and with its symmetry kept. That widened the gap by 0.01 eV.", "At each structure's end our DFT code searched for a lower electronic state, with the net spin free. The atoms were held in that search, so it can miss a state that is lower only once they have moved. At a charge of +1 the state that counts is that search's, with opposed moments and no net spin, and lies 0.61 eV below the state with no net spin from which the search began, which is part of its gain on relaxing.", "At a charge of +1 the defect was also relaxed from the structure and spin that it has in DD-RSH-CAM, which gave no clearly lower state that it holds tightly.", "As the Fermi level rises through the gap, the defect's charge goes from +1 to 0, then −1, then −2, then −3. (+1/0) lies 0.44 eV above the valence-band top and 6.02 eV below the conduction-band bottom. (0/−1) lies 0.79 eV above the valence-band top and 5.67 eV below the conduction-band bottom. (−1/−2) lies 1.69 eV above the valence-band top and 4.76 eV below the conduction-band bottom. (−2/−3) lies 3.63 eV above the valence-band top and 2.82 eV below the conduction-band bottom.", "Counting from the valence-band top, the study from r²SCAN's energies, in HSE06's gap of 6.45 eV on r²SCAN's structure, has (+1/0) at 0.58 eV; (0/−1) at 1.18 eV; (−1/−2) at 2.05 eV; (−2/−3) at 3.91 eV.", "At a charge of −3, it has 8 O at 2.29 to 2.56 Å, where Zr had 8 O at 2.14 to 2.27 Å. At a charge of −2, with one unpaired electron and 65% of the atoms' spin on one Ag, it has 8 O at 2.19 to 2.52 Å, where Zr had 8 O at 2.14 to 2.27 Å. At a charge of −1, with two unpaired electrons and 44% of the atoms' spin on one Ag, it has 6 O at 2.12 to 2.26 Å, where Zr had 8 O at 2.14 to 2.27 Å (of which 2 O are now 2.74 Å away), and lies 0.3 Å off the site. At a charge of 0, with one unpaired electron and 83% of the atoms' spin on two O and one Ag, it has 6 O at 2.00 to 2.23 Å, where Zr had 8 O at 2.14 to 2.27 Å (of which 2 O are now 2.76 Å away), and lies 0.3 Å off the site. At a charge of +1, it has 5 O at 2.02 to 2.15 Å, where Zr had 8 O at 2.14 to 2.27 Å (of which 3 O are now 2.49 to 2.78 Å away), and lies 0.4 Å off the site.", "The defect's own relaxation in HSE06 gained 0.88 eV at +1, 0.04 eV at 0, 0.02 eV at −1, 0.00 eV at −2 and 0.01 eV at −3.", "At a charge of −3 the defect can capture a hole from the valence-band top, which frees 3.63 eV. Its luminescence isn't settled, since its levels aren't, so these numbers are only for information. The atoms then move, by 1.6 amu^½ Å in mass-weighted distance, and give 0.94 eV to phonons, so the emission peaks at 2.69 eV. Of that relaxation, 0.32 eV is the correction for the cell's size, mostly for the ions' polarisation beyond it. The motion and its forces are only those within the cell. By the forces that set off that motion, the phonons' mean energy is 80 meV, and so the Huang–Rhys factor is 12. That makes the band 0.65 eV wide at half its height in the cold, and 0.68 eV at 300 K. The two states' parabolas cross 1.9 eV up, which is the classical barrier to capture without light. Any error in HSE06's gap passes into these energies.", "At a charge of −1 at least one starting structure didn't settle, or moved atoms too far out for this cell, and is left out. Where Ag has a partly filled d or f shell, its levels are less sure, since its starting structures and spins come from semilocal functionals, and a hybrid too can misplace such a shell."], "on DD-RSH-CAM": ["The defect's levels aren't settled, since at a charge of −1 a run didn't finish or didn't settle. The study goes on without counting those runs of the defect, so none of the numbers below is settled.", "Our DFT code then relaxed the perfect cell and seven of the defect's structures in DD-RSH-CAM, on the same lattice. The perfect cell's atoms moved by up to 0.01 Å, which gained 0.12 eV, and the defect's structures were given the same moves beforehand. The valence-band top and the gap of 8.00 eV are DD-RSH-CAM's by our DFT code for the crystal's own cell, whose atoms were relaxed likewise, but on a k-mesh and with its symmetry kept. That narrowed the gap by 0.01 eV. DD-RSH-CAM's share of exact exchange falls from 100% at short range to 26% at long range, which is the inverse of the crystal's electronic permittivity, and is half way between at 0.3 Å. Where a band edge is made of d levels whose shell isn't full, DD-RSH-CAM's gap can be far too wide: by 1 to 3 eV in the monoxides from MnO to NiO (Liu et al., 2020, J. Phys.: Condens. Matter 32, 015502). In our tests it is 0.7 eV too wide in TiO₂, whose shell is empty, and in LiCoO₂, whose cobalt has no moment, it is 6.5 eV where HSE06 gives 4.2.", "At each structure's end our DFT code searched for a lower electronic state, with the net spin free. The atoms were held in that search, so it can miss a state that is lower only once they have moved. At a charge of +1 the state that counts is that search's, with two unpaired electrons, and lies 1.66 eV below the state with no net spin from which the search began, which is part of its gain on relaxing.", "At a charge of +1 the defect was also relaxed from the structure and spin that it has in HSE06, which gave no clearly lower state that it holds tightly.", "As the Fermi level rises through the gap, the defect's charge goes from +1 to −1, then −2, then −3. (+1/−1) lies 1.51 eV above the valence-band top and 6.48 eV below the conduction-band bottom. It takes more than one electron at once (negative U), and there the charge 0 lies 0.23 eV higher. (−1/−2) lies 2.36 eV above the valence-band top and 5.63 eV below the conduction-band bottom. (−2/−3) lies 4.42 eV above the valence-band top and 3.58 eV below the conduction-band bottom.", "Counting from the valence-band top, the study from r²SCAN's energies, in HSE06's gap of 6.4 eV, has (+1/0) at 0.58 eV; (0/−1) at 1.18 eV; (−1/−2) at 2.05 eV; (−2/−3) at 3.91 eV. That puts (+1/0) 5.87 eV, (0/−1) 5.26 eV, (−1/−2) 4.40 eV and (−2/−3) 2.54 eV below HSE06's conduction-band bottom.", "At a charge of −3, it has 8 O at 2.31 to 2.55 Å, where Zr had 8 O at 2.15 to 2.26 Å. At a charge of −2, with one unpaired electron and 71% of the atoms' spin on one Ag, it has 8 O at 2.20 to 2.51 Å, where Zr had 8 O at 2.15 to 2.26 Å. At a charge of −1, with two unpaired electrons and 44% of the atoms' spin on one Ag, it has 6 O at 2.13 to 2.30 Å, where Zr had 8 O at 2.15 to 2.26 Å (of which 2 O are now 2.74 Å away), and lies 0.3 Å off the site. At a charge of +1, with two unpaired electrons and 76% of the atoms' spin on two O, it has 5 O at 2.00 to 2.22 Å, where Zr had 8 O at 2.15 to 2.26 Å (of which 3 O are now 2.51 to 2.78 Å away), and lies 0.4 Å off the site.", "The defect's own relaxation in DD-RSH-CAM gained 2.26 eV at +1, 0.14 eV at 0, 0.06 eV at −1, 0.01 eV at −2 and 0.05 eV at −3.", "At a charge of −3 the defect can capture a hole from the valence-band top, which frees 4.42 eV. Its luminescence isn't settled, since its levels aren't, so these numbers are only for information. The atoms then move, by 1.6 amu^½ Å in mass-weighted distance, and give 0.99 eV to phonons, so the emission peaks at 3.43 eV. Of that relaxation, 0.35 eV is the correction for the cell's size, mostly for the ions' polarisation beyond it. The motion and its forces are only those within the cell. By the forces that set off that motion, the phonons' mean energy is 80 meV, and so the Huang–Rhys factor is 12. That makes the band 0.66 eV wide at half its height in the cold, and 0.69 eV at 300 K. The two states' parabolas cross 3.0 eV up, which is the classical barrier to capture without light. Any error in DD-RSH-CAM's gap passes into these energies.", "At a charge of −1 at least one starting structure didn't settle, or moved atoms too far out for this cell, and is left out. Where Ag has a partly filled d or f shell, its levels are less sure, since its starting structures and spins come from semilocal functionals, and a hybrid too can misplace such a shell."]}, "run_times": ["HSE06 single point, with a search for lower states, in our DFT code, 2 runs (96 atoms): 385 to 513 s each on 8 vCPUs (AMD EPYC).", "HSE06 relaxation, with a search for lower states, in our DFT code, 8 runs (96 atoms): 219 to 10,167 s each on 8 vCPUs (AMD EPYC, Intel Xeon).", "HSE06 band edges of the host in our DFT code (12 atoms): 14 s on 16 vCPUs (AMD EPYC).", "HSE06 relaxation of the host's own cell in our DFT code (12 atoms): 37 s on 8 vCPUs (Intel Xeon).", "HSE06 band edges of the host in our DFT code (12 atoms): 145 s on 8 vCPUs (Intel Xeon).", "DD-RSH-CAM single point, with a search for lower states, in our DFT code, 2 runs (96 atoms): 680 to 689 s each on 8 vCPUs (AMD EPYC).", "DD-RSH-CAM relaxation, with a search for lower states, in our DFT code, 8 runs (96 atoms): 500 to 11,584 s each on 8 vCPUs (AMD EPYC, Intel Xeon).", "DD-RSH-CAM band edges of the host in our DFT code (12 atoms): 18 s on 16 vCPUs (AMD EPYC).", "DD-RSH-CAM relaxation of the host's own cell in our DFT code (12 atoms): 68 s on 8 vCPUs (AMD EPYC).", "DD-RSH-CAM band edges of the host in our DFT code (12 atoms): 216 s on 8 vCPUs (Intel Xeon)."]}